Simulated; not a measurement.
{"formula": "Ca2Ir5Ga4", "space_group": "Fmmm", "property": "plasma frequency and Fermi velocity", "method": {"name": "r²SCAN", "program": "The DFT code and BoltzTraP2 26.3.1", "known_error": "In our tests on 28 metals, its plasma frequencies missed the measured ones by 13% in the median and were mostly too high, most of all in the magnets Fe and FeSn, at 1.7 and 2.6 times the measured."}, "notes": ["BoltzTraP2 interpolated the bands from 3348 irreducible k-points. The sums over the Fermi surface are at 300 K, without spin–orbit coupling. The plasma frequency is Drude's, unscreened. All electrons are taken to have one mean free path λ, which isn't calculated. Correlations that make electrons heavier are left out."], "structure": {"cell": {"a": 5.657, "b": 9.612, "c": 14.788}, "sites": [["Ca", "8i", 0, 0, 0.3775], ["Ir", "4a", 0, 0, 0], ["Ir", "8e", 0.25, 0.25, 0], ["Ir", "8f", 0.25, 0.25, 0.25], ["Ga", "16m", 0, 0.1575, 0.131]], "relaxed_in": "r²SCAN", "starting_structure": "a calculated one from the Alexandria database"}, "values": {"plasma_frequency_eV": 3.19, "rms_fermi_velocity_1e5_m_per_s": 3.32, "resistivity_times_mean_free_path_1e-16_ohm_m2": 19.2, "lowest_plasma_frequency_eV": 1.86, "highest_plasma_frequency_eV": 4.56, "resistivity_times_mean_free_path_along_best_axis_1e-16_ohm_m2": 10.9, "resistivity_times_mean_free_path_along_worst_axis_1e-16_ohm_m2": 34.3}, "ground_state": {"method": "r²SCAN", "program": "dft", "energy_above_hull_meV_per_atom": 75, "magnetic_order": "none"}, "notes_on_the_results": {"notes": ["The plasma frequency is 4.56 eV along c, 2.51 along a and 1.86 along b, with a root mean square of 3.19. On their own k-mesh, these sums have 0.65 states per eV and atom at the Fermi level.", "The resistivity times λ is 10.9 × 10⁻¹⁶ Ω m² along c, 28.3 along a and 34.3 along b, with a harmonic mean of 19.2."]}, "run_times": {"this_property": ["r²SCAN single point with band energies, 11 runs (11 atoms, 245 k-points): from 10 s (bands at 77 k-points) to 41 s (bands at 1,240 k-points) on 16 vCPUs (AMD EPYC), summing to 4.6 min.", "BoltzTraP2, band interpolation and Boltzmann transport, 4 runs (11 atoms, 8 bands): from 4 s (188 irreducible k-points) to 12 s (1,240 irreducible k-points) on 4 vCPUs (AMD EPYC), summing to 26 s.", "BoltzTraP2, band interpolation and Boltzmann transport (11 atoms, 8 bands, 3,348 irreducible k-points): 36 s on 32 vCPUs (Intel Xeon).", "Together these used 94 vCPU-minutes."]}}